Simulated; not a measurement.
{"formula": "NaAuCl6", "space_group": "C2/m", "property": "refractive index and optical absorption", "method": {"name": "r²SCAN+rVV10 by independent particles, moved to HSE06's gap, without excitons, local fields, phonons or spin–orbit coupling", "program": "dft", "known_error": "In our tests on 54 crystals with direct gaps over 1.2 eV, it missed the refractive index measured below the gap by 3% on average, while Abbe numbers were about a quarter too high, and absorption near the edge was often only half the measured."}, "notes": ["Local fields would lower the index and the absorption most for light polarised perpendicular to its layers. In our tests on four layered semiconductors, that index less the one within the layers was 0.2 to 0.6 too high, so a large birefringence may be half the real one, and a small one many times too small or of the wrong sign. If p, d or f levels of Au form a band edge, spin–orbit coupling mixes them, which can brighten a weak or forbidden transition, though not one that parity forbids, and can shrink the spread between polarisations.", "If this gap lies between the filled and the empty d levels of Au, excitations within that shell can absorb light far below it.", "The onsets share the error of HSE06's gap. In our one test on a compound with trivalent Cu, Ag or Au, the mixed-valent AgO, HSE06's gap was a few tenths of an eV narrower than the measured one, though it often overstates other metals' gaps between d levels.", "Coordinates of k are in the reciprocal axes of the conventional cell.", "The remaining notes are on the crystal's structure and ground state.", "In our tests on compounds of Rh, Ir, Pd, Pt or Au with oxygen or a halogen, the gap in r²SCAN+rVV10 was typically 30 to 50% narrower than HSE06's, which may itself be too wide."], "structure": {"cell": {"a": 6.671, "b": 9.9, "c": 7.446, "beta": 111.08}, "sites": [["Na", "2a", 0, 0, 0], ["Au", "2c", 0, 0, 0.5], ["Cl", "4i", 0.4669, 0, 0.1205], ["Cl", "8j", 0.0373, 0.1651, 0.2969]], "relaxed_in": "r²SCAN+rVV10", "starting_structure": "a calculated one from the Alexandria database"}, "values": {"refractive_index_at_long_wavelengths": 1.81, "electronic_permittivity": 3.27, "refractive_index_at_589_nm": 1.88, "refractive_index_at_589_nm_by_polarisation": {"at 33° from a": 1.59, "along b": 1.95, "at 12° from c": 2.06}, "birefringence_at_long_wavelengths": 0.405, "birefringence_at_589_nm": 0.476, "abbe_number": 14, "onset_of_direct_absorption_at_1_per_μm_eV": 3.22, "onset_above_band_gap_eV": 0.17, "onset_of_direct_absorption_at_10_per_μm_eV": 3.6, "direct_absorption_at_589_nm_per_μm": 0, "efficiency_of_an_ideal_solar_cell_0.5_μm_thick_by_direct_absorption_percent": 2.6}, "ground_state": {"method": "r²SCAN+rVV10", "program": "dft", "energy_above_hull_meV_per_atom": 68, "magnetic_order": "none"}, "notes_on_the_results": {"notes": ["Every transition is moved up by 1.05 eV, which makes the least direct gap 3.11 eV, as in HSE06. The band gap in HSE06 is 3.05 eV, and without phonons nothing is absorbed between the two.", "The transition across r²SCAN+rVV10's least direct gap, at the zone-boundary point k = (0, 1, 0.5), is forbidden or nearly so: its Kane energy 2|p|²/m is under 0.01 eV. The first transition at that point whose mean Kane energy is 1 eV or more lies 2.54 eV higher.", "Some polarisation reaches 1 per μm at 3.19 eV, and at 3.41 eV all of them do, a spread of 0.23 eV. The first polarisation lies at 24° from a and the last at 47° from c, 88° apart.", "Up to 10 eV, the mean ε₂, smoothed by 0.1 eV, has peaks of 2.8 at 4.3 eV, 7.4 at 5.8 eV, 2.5 at 8.3 eV and 7.3 at 9.3 eV.", "Sunlight (AM1.5G) offers 1.6 mA/cm² above the band gap of 3.05 eV, of which a film 500 nm thick on a mirror, with no reflection at its front, absorbs 1.0 by direct transitions. With only the radiative loss of a perfect absorber with that gap, a film's efficiency would be 2.6%.", "In hindsight, the test on AgO probably shows no error of HSE06's."]}, "run_times": {"this_property": ["HSE06 single point with band energies (8 atoms, 45 k-points, bands at 7 k-points): 13 s on 16 vCPUs (Intel Xeon).", "r²SCAN+rVV10 single point with independent-particle optics (8 atoms, 84 k-points, 77 bands, k·p interpolation between the k-points): 20 s on 4 vCPUs (AMD EPYC).", "r²SCAN+rVV10 single point with independent-particle optics (8 atoms, 84 k-points, 1 k-point for the optics, 16 empty bands): 19 s on 4 vCPUs (AMD EPYC).", "Together these used 6.1 vCPU-minutes."]}}